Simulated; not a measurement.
{"formula": "Ba2Sn2Ge", "space_group": "C2/m", "property": "band gap", "method": {"name": "HSE06, without phonons or spin–orbit coupling", "program": "dft", "known_error": "In our tests HSE06 closed several narrow gaps, of up to 0.3 eV, and an optical one of 0.75 eV. A zero can also be false where the real crystal has a lower symmetry."}, "values": {"band_gap_eV": 0.0, "band_gap_with_spin_orbit_eV": null}, "structure": {"cell": {"a": 12.808, "b": 5.184, "c": 11.587, "beta": 116.84}, "sites": [["Ba", "4i", 0.0069, 0, 0.165], ["Ba", "4i", 0.1818, 0, 0.6127], ["Sn", "4i", 0.3073, 0, 0.9429], ["Sn", "4i", 0.4755, 0, 0.6152], ["Ge", "4i", 0.2913, 0, 0.1732]], "relaxed_in": "r²SCAN", "starting_structure": "a calculated one from the Alexandria database"}, "ground_state": {"method": "r²SCAN", "program": "dft", "energy_above_hull_meV_per_atom": 114, "band_gap_eV": 0.0, "band_gap_with_spin_orbit_eV": 0.0, "magnetic_order": "none"}, "notes_on_the_results": {"notes": ["HSE06 with spin–orbit coupling wasn't run, since so plain a metal would have no gap with it either."]}, "run_times": {"this_property": ["HSE06 single point with band energies (10 atoms, 64 k-points, bands at 14 k-points): 36 s on 16 vCPUs (AMD EPYC)."]}}